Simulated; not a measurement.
{"formula": "Sr5Ca2Sn3N2", "space_group": "Cmmm", "property": "Bader charges", "method": {"name": "r²SCAN, with Bader's analysis of the density", "program": "our DFT code", "known_error": "In our tests on over 100 crystals, our DFT code's and VASP's mean charges of an element differed by 0.01 e in the median, and by about 0.3 e at most, in perchlorates, where our DFT code's match a calculation with all the electrons."}, "notes": ["Sites are numbered by element in the order of the structure's list, and are given only where an element's atoms differ by 0.05 e or more.", "A Bader charge is not an oxidation state: in a salt it's usually smaller, and in an alloy it also counts how the atoms share the space.", "Our own script averages the atoms' charges, and gives any maximum of the density on a bond between two like atoms of a non-metal or metalloid to those atoms.", "Electrons between the atoms, as in an electride, count as an atom's unless the density has a maximum there.", "The values leave out spin–orbit coupling."], "caution": "The crystal's structure or ground state is in some doubt; see the notes after the results.", "values": {"mean_charges_e": {"Sr": 1.31, "Ca": 1.37, "Sn": -1.74, "N": -2.04}, "charges_of_unlike_sites_e": {"Sn1": -2.46, "Sn2": -1.38}, "mean_basin_volumes_Å3": {"Sr": 20.7, "Ca": 15.9, "Sn": 51.1, "N": 21.3}}, "structure": {"cell": {"a": 4.876, "b": 25.664, "c": 5.291}, "sites": [["Sr", "2a", 0, 0, 0], ["Sr", "4i", 0, 0.198, 0], ["Sr", "4j", 0, 0.0965, 0.5], ["Ca", "4i", 0, 0.4036, 0], ["Sn", "2c", 0.5, 0, 0.5], ["Sn", "4j", 0, 0.2887, 0.5], ["N", "4i", 0, 0.1038, 0]], "relaxed_in": "r²SCAN", "starting_structure": "a calculated one from the Open Quantum Materials Database"}, "ground_state": {"method": "r²SCAN", "program": "our DFT code", "energy_above_hull_meV_per_atom": 5, "magnetic_order": "none"}, "notes_on_the_results": {"notes": ["The remaining notes are on the crystal's structure and ground state.", "The ground state's bands, in r²SCAN, touch or overlap only slightly, and that functional can close a real gap."]}, "run_times": {"this_property": ["Our DFT code, r²SCAN single point with Bader charges (12 atoms, 320 k-points): 19 s on 16 vCPUs (AMD EPYC)."]}}